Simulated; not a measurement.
{"film": "amorphous In–Zn oxide (In:Zn = 5:1)", "defect": "one added H", "method": "Plane-wave PAW DFT in VASP 6.6.1, with the potentials In_d, Ga_d_GW, Zn, O and H, at 450 eV, in a periodic amorphous cell of about 72 metal atoms, made self-consistent at the one k-point (¼, ¼, ¼). Each run begins with a rough one in PBEsol, which in a charged cell gives a BRMIX warning, as it starts from neutral atoms. Every run is a single point at a structure that r²SCAN relaxed in our DFT code, in a cell that a learned potential had quenched. A defect's structure is a minimum from a search about one site. It needn't be the lowest there, nor its charge the stable one. The cell has one defect for about 100 O, and a uniform background cancels any charge. Its O are matched to the perfect film's by the least movement, which also names any vacant site, and a distance from the defect is from the nearest of that site and its H. The O K edge is the absorption of X-rays by one O's 1s electron, in the dipole approximation, as the mean of three polarisations. The cell is made self-consistent, without spin, with a whole 1s electron or half of one taken from that O and from the cell, in the meta-GGA r²SCAN or LAK. With that density held, the empty levels are found at four special k-points. A line's energy is its level, plus the cost in total energy of the whole hole in the same functional, plus one constant for each method, which puts crystalline ZnO's highest peak at 537.6 eV, the median of seven published spectra, which span 1.1 eV. Lines are Gaussians, 1 eV wide at half height, and there are no vibrations or excitations of a second electron. Everything is for 528 to 548 eV. The edge is where the cross-section first reaches 0.25 Mb, the mean energy is weighted by it, and a peak is a maximum that stands out by 3% of the highest. An initial-state shift is the depth of r²SCAN's 1s level with no hole, less the mean in the perfect cell. For that, the levels of the half of the atoms that lie furthest from the defect are aligned with the perfect cell's. The O is the hydroxyl's, or at a vacancy the one within 4 Å whose level the vacancy changes most, up or down. It's compared with the O at the same site of the perfect film. A film's spectrum would be the mean over all its O. The initial-state shifts aren't corrected for the charged defect's periodic images or background. In, Ga and Zn count as bonded to O within 2.65, 2.35 and 2.5 Å, and to H within 2.45, 2.2 and 2.25, and H to O within 1.3.", "film's_making": "The film is modelled by 7 cubic, periodic and stoichiometric cells of 174 atoms, with no surface and no hydrogen of their own. A learned potential cooled each from a melt, at 30 K/ps from 1,900 to 700 K, at no pressure. Most compositions were cooled more slowly, but those like this one then tend to crystallise. 1 more of this film's cells was dropped for beginning to crystallise. r²SCAN relaxed the cells to zero pressure, though a cube keeps a shear stress of about 1 GPa, and aged them: it put a vacancy (neutral, and +2) or a proton at each O, or a hydride beside each metal atom, relaxed, undid that and relaxed again, and kept any form that was over 0.04 eV lower with no O–O or metal–metal bond. A wider search can still find lower ones. A sputtered or ALD film isn't made so, and its structure may differ.", "known_errors": "At three sites in r²SCAN with a whole hole, a 3×3×3 mesh in place of the four k-points changed the cross-section by 1% on average, and moved the edge and peaks by at most 0.1 eV, though a faint peak can come or go. No larger cell was tried, and no second code has repeated a spectrum.", "lab_check": "Six measured peaks of crystalline β-Ga₂O₃, In₂O₃ and Mg(OH)₂ were compared with our nearest ones. On the scale that we had fixed beforehand, from the highest peaks of ZnO and MgO, r²SCAN's with a whole hole were 1.0 eV off on average, or 30% of the peaks' spacing, which misses our bar of 15%. That matched different peaks of MgO, so after seeing the spectra we set the scale here on ZnO alone. On it the miss is 0.5 eV (15%) with a whole hole in either functional, which is no fresh test. Half a hole does as well on the oxides, but gives no separate first peak in the hydroxide. The heights weren't checked, and we found no measured spectrum of a film like these or of a defect.", "series": "O K edges: added H atoms in amorphous In–Zn oxide (In:Zn = 5:1)", "cell": {"name": "cell 7, site 167", "atoms_with_no_defect": "In60 Zn12 O102", "side_Å": 13.26, "film's_density_g/cm³": 6.63}, "charge": "+1", "hydrogen_is": "a hydroxyl", "atoms_within_4_Å_of_the_defect_or_described_below,_by_their_numbers_in_this_cell,_xyz_in_Å": "H 174: 0.00 0.00 0.00; O 82: -0.32 0.91 -0.24; O 164: 1.00 -1.30 0.73; In 43: -0.93 1.81 1.58; In 38: 1.37 1.94 -1.22; O 148: -1.81 -1.98 -0.08; O 167: -1.20 -0.16 2.51; In 25: 2.24 0.00 1.71; In 9: -0.73 -2.21 1.77; In 58: -3.03 -0.37 -0.33; O 142: 2.94 1.02 -0.07; O 160: 0.93 1.50 2.65; O 116: 0.50 -2.61 -2.07; O 136: -2.66 0.67 -2.04; In 54: 1.80 -2.90 -0.44; O 88: 0.96 3.44 0.20; O 135: 2.32 0.56 -2.71; O 132: -3.25 1.17 1.12; O 91: -0.14 2.45 -2.79; In 32: 1.41 -1.22 -3.25; In 50: -1.50 -2.90 -1.99; In 41: -2.15 2.60 -2.08", "O": "atom 82", "is": "a hydroxyl's O", "neighbours_(and_how_many_O_each_metal_has)": "In at 2.12 Å (5 O), In at 2.21 Å (6 O); H at 0.993 Å", "from_the_defect_Å": 0.99, "in_the_perfect_film": "In at 2.05 Å (5 O), In at 2.21 Å (6 O), In at 2.21 Å (5 O)", "moved_from_there_Å": 0.63, "initial-state_shift_in_r²SCAN_eV": 0.58, "of_which_the_change_from_the_perfect_film_eV": 0.89, "absorption_in_the_perfect_film": {"cross-section_in_Mb_at_every_0.5_eV_from_528_eV": {"r²SCAN, whole hole": "0.00 0.00 0.00 0.02 0.05 0.13 0.26 0.48 0.75 0.97 1.03 0.86 0.58 0.43 0.44 0.55 0.70 0.74 0.65 0.57 0.57 0.59 0.57 0.58 0.60 0.54 0.45 0.39 0.33 0.29 0.31 0.34 0.31 0.31 0.32 0.32 0.31 0.31 0.35 0.40 0.42", "r²SCAN, half a hole": "0.00 0.00 0.02 0.05 0.10 0.18 0.32 0.50 0.75 1.02 1.18 1.01 0.68 0.53 0.56 0.69 0.83 0.86 0.76 0.68 0.70 0.71 0.71 0.77 0.75 0.66 0.57 0.48 0.38 0.37 0.40 0.37 0.35 0.37 0.37 0.37 0.34 0.35 0.40 0.42 0.43", "LAK, whole hole": "0.00 0.00 0.00 0.02 0.06 0.13 0.27 0.49 0.76 0.98 1.01 0.83 0.57 0.44 0.45 0.56 0.68 0.69 0.61 0.54 0.54 0.56 0.52 0.53 0.57 0.53 0.45 0.39 0.33 0.29 0.31 0.33 0.31 0.30 0.32 0.32 0.31 0.31 0.35 0.40 0.41"}, "peaks_in_eV_(and_Mb)": {"r²SCAN, whole hole": "532.9 (1.04), 536.3 (0.74), 538.5 (0.59), 539.9 (0.60)", "r²SCAN, half a hole": "533.0 (1.18), 536.3 (0.87), 539.6 (0.77)", "LAK, whole hole": "532.8 (1.02), 536.3 (0.71), 540.0 (0.57), 543.5 (0.33)"}, "edge_eV": {"r²SCAN, whole hole": 530.96, "r²SCAN, half a hole": 530.76, "LAK, whole hole": 530.94}, "mean_energy_eV": {"r²SCAN, whole hole": 538.03, "r²SCAN, half a hole": 538.02, "LAK, whole hole": 538.01}}, "absorption_with_the_defect": {"cross-section_in_Mb_at_every_0.5_eV_from_528_eV": {"r²SCAN, whole hole": "0.00 0.00 0.00 0.00 0.00 0.00 0.01 0.03 0.08 0.18 0.32 0.47 0.61 0.69 0.64 0.54 0.54 0.72 0.93 1.19 1.34 1.29 1.19 1.08 0.88 0.72 0.61 0.53 0.44 0.35 0.29 0.27 0.28 0.30 0.30 0.28 0.28 0.29 0.30 0.31 0.34", "r²SCAN, half a hole": "0.00 0.00 0.00 0.00 0.00 0.01 0.02 0.06 0.12 0.22 0.34 0.47 0.60 0.69 0.66 0.50 0.42 0.47 0.59 0.77 0.97 1.08 1.18 1.35 1.44 1.33 1.12 0.92 0.72 0.52 0.41 0.38 0.41 0.42 0.37 0.34 0.33 0.34 0.34 0.35 0.40", "LAK, whole hole": "0.00 0.00 0.00 0.00 0.00 0.00 0.01 0.03 0.07 0.16 0.28 0.44 0.60 0.70 0.67 0.59 0.59 0.72 0.91 1.14 1.31 1.29 1.15 1.02 0.85 0.68 0.59 0.53 0.46 0.38 0.31 0.27 0.27 0.30 0.30 0.27 0.27 0.29 0.30 0.31 0.33"}, "peaks_in_eV_(and_Mb)": {"r²SCAN, whole hole": "534.5 (0.69), 538.1 (1.34)", "r²SCAN, half a hole": "534.6 (0.70), 539.9 (1.44), 544.3 (0.43)", "LAK, whole hole": "534.6 (0.70), 538.2 (1.32)"}, "edge_eV": {"r²SCAN, whole hole": 532.75, "r²SCAN, half a hole": 532.63, "LAK, whole hole": 532.88}, "mean_energy_eV": {"r²SCAN, whole hole": 539.06, "r²SCAN, half a hole": 539.63, "LAK, whole hole": 539.08}}, "change_from_the_perfect_film_eV": {"edge": {"r²SCAN, whole hole": 1.79, "r²SCAN, half a hole": 1.87, "LAK, whole hole": 1.93}, "mean energy": {"r²SCAN, whole hole": 1.03, "r²SCAN, half a hole": 1.61, "LAK, whole hole": 1.07}}, "run_times": ["r²SCAN ground state, with core levels and field gradients, in VASP, 2 runs (174 to 175 atoms): 468 to 536 s each on 16 vCPUs (Intel Xeon).", "r²SCAN single point with a core hole, and its absorption at that density, in VASP, 2 runs (174 to 175 atoms): 1,651 to 2,172 s each on 16 vCPUs (AMD EPYC).", "r²SCAN single point with half a core hole, and its absorption at that density, in VASP, 2 runs (174 to 175 atoms): 1,603 to 1,613 s each on 16 vCPUs (Intel Xeon).", "LAK single point with a core hole, and its absorption at that density, in VASP, 2 runs (174 to 175 atoms): 2,074 to 2,978 s each on 16 vCPUs (AMD EPYC).", "LAK ground state, with core levels and field gradients, in VASP, 2 runs (174 to 175 atoms): 788 to 827 s each on 16 vCPUs (AMD EPYC, Intel Xeon)."]}